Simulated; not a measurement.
{"formula": "Ti3TaC4", "space_group": "Pm-3m", "property": "surface energy and work function", "of": {"face": "(1 1 0)", "termination": "half a plane of Ti2C2, with TiTaC2 at 1.54 Å beneath it as cut"}, "method": {"name": "r²SCAN on a slab", "program": "dft", "known_error": "In our r²SCAN tests, work functions were 0.2 eV too low on average and up to 0.7 (37 faces of 16 crystals), and five elements' mean surface energies within 21% of measurement; compounds' are untested."}, "notes": ["The surface stress is rough: in our test on one face of a metal, it went from 0.8 to 1.9 N/m with the mesh and the thickness.", "The cut leaves half of one plane on each side, and a face that ends in a whole plane can have very different values.", "The cut breaks 29.7 Ti–Ti (3.09 Å), 22.3 Ti–C (2.18 Å), 22.3 Ti–Ta (3.09 Å) and 7.4 Ta–C (2.18 Å) bonds per nm², for the two new faces together.", "The slab is bare and stoichiometric. A learned potential (PET-OMat) chose its cut and starting positions, from which r²SCAN relaxed it. A reconstruction may have been missed, and no other thickness was tried.", "The values leave out spin–orbit coupling."], "structure": {"cell": {"a": 4.366}, "sites": [["Ti", "3c", 0, 0.5, 0.5], ["Ta", "1a", 0, 0, 0], ["C", "1b", 0.5, 0.5, 0.5], ["C", "3d", 0.5, 0, 0]], "relaxed_in": "r²SCAN", "starting_structure": "a calculated one, made by putting other elements into a structure from the Materials Project or the Crystallography Open Database and relaxing it with the learned potential PET-OMat", "slab": {"atoms": 32, "thickness_A": 12.3, "surface_cell": {"a": 4.37, "b": 6.17, "gamma": 90.0}}}, "values": {"surface_energy_J_per_m2": 2.78, "work_function_eV": 3.77, "tensile_surface_stress_averaged_over_directions_N_per_m": 0.7, "outer_atoms_move_out_from_slab_middle_A": {"Ti": -0.23, "C": -0.13}}, "ground_state": {"method": "r²SCAN", "program": "dft", "energy_above_hull_meV_per_atom": 0, "magnetic_order": "none"}, "run_times": {"this_property": ["The learned potential PET-OMat, first guess at the structure, which DFT may not use (8 atoms): 7 s on 4 vCPUs (Intel Xeon).", "The learned potential PET-OMat, screening and relaxations of candidate slabs, 3 runs (at most 112 atoms): from 31 s (1 face) to 57 s (7 faces) on 16 vCPUs (AMD EPYC), summing to 2.1 min.", "r²SCAN relaxation in a fixed cell (24 atoms, 81 k-points, cell with vacuum, 4 steps): 33 s on 4 vCPUs (Intel Xeon 6975P-C).", "r²SCAN relaxation in a fixed cell, 2 runs (cell with vacuum, 5 steps): 41 s (32 atoms, 54 k-points) and 64 s (48 atoms, 36 k-points) on 16 vCPUs (AMD EPYC).", "r²SCAN single point, 4 runs: from 10 s (8 atoms, 2,535 k-points) to 75 s (24 atoms, 169 k-points, cell with vacuum) on 4 vCPUs, summing to 2.7 min.", "r²SCAN single point, 2 runs (cell with vacuum): 51 s (32 atoms, 117 k-points) and 74 s (48 atoms, 78 k-points) on 16 vCPUs (AMD EPYC).", "Together these used 1.8 vCPU-hours.", "These runs were for 3 cuts of its faces together."]}}